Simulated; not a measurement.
{"formula": "Ru4Al3B2", "space_group": "P4/mmm", "property": "phonon-limited electrical resistivity", "method": {"name": "Harmonic phonons and their coupling to the electrons by linear response in r²SCAN, without spin–orbit coupling, and then the Boltzmann equation, whose result our own script scales to the converged plasma energy", "program": "dft", "known_error": "In our tests it gave 0.35 to 1.6 times the measured resistivities of 37 compounds, and typically 0.85 times."}, "notes": ["The mesh of phonons stands for a supercell 12 Å wide. The electrons' smearing of 0.4 eV, with which the phonons were calculated, can hide a weak charge-density wave. For the sums over the Fermi surface, the phonons and their coupling were interpolated onto a much denser mesh.", "The resistivity that is given without an axis is the inverse of the conductivity's mean over directions, the mean free path is a mean too, and the plasma energy a root mean square.", "In our tests on 20 superconductors, λ in r²SCAN was typically 1.5 times the value inferred from experiment."], "caution": "Some of these results are doubtful; see the notes after them.", "structure": {"cell": {"a": 8.484, "c": 2.926}, "sites": [["Ru", "4j", 0.3239, 0.3239, 0], ["Ru", "4l", 0.2551, 0, 0], ["Al", "1b", 0, 0, 0.5], ["Al", "1d", 0.5, 0.5, 0.5], ["Al", "4o", 0.1536, 0.5, 0.5], ["B", "4k", 0.1942, 0.1942, 0.5]], "relaxed_in": "r²SCAN", "starting_structure": "a calculated one from the Materials Project"}, "values": {"resistivity_300K_microohm_cm": 17, "resistivity_by_axis_300K_microohm_cm": {"a": 28, "c": 9.8}, "resistivity_rise_300K_percent_per_K": 0.4, "resistivity_77K_microohm_cm": 2.0, "resistivity_of_8nm_wire_along_best_of_three_axes_300K_microohm_cm": 19, "current_weighted_mean_free_path_300K_nm": 18, "drude_lifetime_300K_fs": 25, "electronic_thermal_conductivity_by_wiedemann_franz_300K_W_per_m_K": 43, "plasma_energy_eV": 3.4, "plasma_energy_by_axis_eV": {"a": 2.9, "c": 4.2}, "root_mean_square_fermi_speed_1e6_m_per_s": 0.46, "states_of_both_spins_at_fermi_level_per_eV_per_atom": 0.24, "electron_phonon_coupling_lambda": 0.3, "transport_electron_phonon_coupling": 0.23, "phonon_energy_below_which_half_of_the_transport_coupling_lies_meV": 21, "phonon_energy_below_which_half_of_the_resistivity_at_77K_lies_meV": 18}, "ground_state": {"method": "r²SCAN", "program": "dft", "energy_above_hull_meV_per_atom": 0, "magnetic_order": "none"}, "notes_on_the_results": {"notes": ["In μΩ cm, the resistivity is 1207 times the transport coupling, λ_tr, over the square of the plasma energy in eV, times 0.89 for how fully 300 K excites the phonons, and times 0.81 for the rest: the current favours the states that scatter least, and the bands change within kT of the Fermi level. The rise with temperature and the value at 77 K are by Ziman's formula, which at 77 K lay 10 to 80% above the full Boltzmann equation in our tests.", "The wire is a square one along c, the best of three directions at right angles, whose walls scatter every electron diffusely. Wires in other directions may differ: in our two tests on cubic metals, they gave up to 7% more in NiAl, and about twice as much in ReO₃.", "The mean free path isn't scaled to the converged plasma energy, and its convergence with the mesh for the Fermi surface wasn't checked. With an eighth of the points on the mesh for the Fermi surface, the resistivity comes out within 1%, and the wire's differs by 2%. The full mesh's density of states is within 3% of the converged one. The phonons' own mesh wasn't refined. At q = (0, 0, 0.5), q = (0.5, 0, 0), q = (0.5, 0, 0.5) and q = (0.5, 0.5, 0) in the reciprocal axes of the cell that is given, where a distortion would double the primitive cell, the phonons are merely interpolated, so an instability there could be missed."]}, "run_times": {"this_property": ["r²SCAN single point, 2 runs (18 atoms): 10 s (40 k-points) and 29 s (384 k-points) on 4 vCPUs (Intel Xeon).", "r²SCAN relaxation (18 atoms, 224 k-points, 4 steps): 11 s on 16 vCPUs (Intel Xeon).", "r²SCAN DFPT electron–phonon coupling with its ground state, Boltzmann resistivity and Eliashberg equations (18 atoms, 162 k-points, 6-point q-mesh, 3,072-point fine k- and q-mesh): 87 min on 60 vCPUs (AMD EPYC).", "Together these used 87 vCPU-hours."]}}